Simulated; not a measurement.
{"formula": "MgMn2V4O12", "space_group": "C2", "property": "magnetic ground state among collinear orders", "method": {"name": "r²SCAN+U (U = 1.7 eV on Mn and 1 eV on V)", "program": "dft", "known_error": "On oxides and halides with a U in our tests, it told rightly whether a magnet has a net moment or is an antiferromagnet in 158 of 184, missed measured ordered moments by 0.3 μB on average, and gave an order to 10 of 11 that really have none. Its competing phases and elements may have used any of our builds. Put on one zero, their energies agreed within 0.13 meV per atom in nine of ten, but about one magnetic run in fifty ended in another state."}, "notes": ["The moments are spins alone, and a site's is that within a sphere whose radius is about 0.4 of its atom's shortest bond.", "A label such as Mn1 counts that element's sites, in the structure's order.", "In our tests on oxides, the gap in r²SCAN with a U missed measured ones by 0.5 eV on average, and was about as often too wide as too narrow."], "caution": "Some of these results are doubtful; see the notes after them.", "values": {"magnetic_order": "antiferromagnetic", "kind_of_order_is_decided_in_this_method": true, "net_moment_μB_per_formula_unit": 0.0, "site_moments_μB": {"Mn1": [4.05, -4.05], "Mn2": [4.19, -4.19], "V1": [0.06, -0.06], "V2": [0.7, -0.7], "O4": [0.06, -0.06]}, "list_of_orders": [{"order": "the ground state's order (spins opposed in all of the Mn1–Mn2 pairs at 3.25 Å, none of the Mn2–V2 pairs at 3.40 Å and none of the Mn1–V2 pairs at 3.61 Å)", "energy_meV_per_magnetic_atom": -3.3}, {"order": "parallel spins", "energy_meV_per_magnetic_atom": 0}, {"order": "spins opposed in half of the Mn1–Mn2 pairs at 3.25 Å, none of the Mn2–V2 pairs at 3.40 Å and none of the Mn1–V2 pairs at 3.61 Å", "energy_meV_per_magnetic_atom": 0.5}, {"order": "spins opposed in all of the Mn1–Mn2 pairs at 3.25 Å, none of the Mn2–V2 pairs at 3.40 Å and all of the Mn1–V2 pairs at 3.61 Å", "energy_meV_per_magnetic_atom": 10.4}]}, "structure": {"cell": {"a": 10.759, "b": 8.959, "c": 5.654, "beta": 113.76}, "sites": [["Mg", "2a", 0, -0.0051, 0], ["Mn", "2a", 0, 0.3547, 0], ["Mn", "2b", 0, 0.179, 0.5], ["V", "4c", 0.2055, 0.8512, 0.4476], ["V", "4c", 0.21, 0.6588, 0.9543], ["O", "4c", 0.1079, 0.1617, 0.9134], ["O", "4c", 0.1224, 0.3488, 0.4191], ["O", "4c", 0.126, 0.0193, 0.4134], ["O", "4c", 0.1419, 0.4978, 0.9803], ["O", "4c", 0.1425, 0.8057, 0.1144], ["O", "4c", 0.1491, 0.7348, 0.6238]], "relaxed_in": "r²SCAN+U (U = 1.7 eV on Mn and 1 eV on V)", "starting_structure": "a calculated one from the Materials Project"}, "ground_state": {"method": "r²SCAN+U", "program": "dft", "energy_above_hull_meV_per_atom": 87}, "notes_on_the_results": {"notes": ["By their coarse meshes of k-points, the list's energies can be several meV off.", "Spins are opposed in all of the Mn1–Mn2 pairs at 3.24 Å and in none of the Mn2–V2 pairs at 3.40 Å. The spins form (010) layers 1.7 to 2.8 Å apart, two up and two down. The pairs that O bridges at over 140° are Mn–O–V at 3.61 Å (158°), all parallel.", "This is the lowest state found from 20 collinear starts. The list's distances and energies, per magnetic atom, are from rougher runs with fewer k-points, on the structure relaxed from parallel spins. With the two compared states relaxed and with the full k-points, this state lies 4.4 meV per magnetic atom below parallel spins. The list leaves out further states, from +1.7 up. The atoms that count as magnetic here are all of the Mn and half of the V.", "The electrons with a U may settle in several states, and this is the lowest that a search found in this cell."]}}